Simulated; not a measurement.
{"formula": "Pb2Nb2O3(SeO3)4", "space_group": "C2/c", "property": "relaxed structure and ground state", "method": {"name": "LDA", "program": "dft", "in_general": "The crystal is relaxed with density functional theory in a plane-wave PAW code, using LDA, the local density approximation, with spin. DFT starts from a learned potential's guess (PET-MAD or PET-OMat) where that lies near the starting structure, and from the starting structure too where the guess goes far. A few collinear magnetic orders are tried wherever a moment survives, and the relaxation keeps the starting symmetry unless such an order lowers it. All this is at 0 K, for perfectly ordered crystals, without zero-point energy, spin–orbit coupling, a Hubbard U or long-range dispersion forces.", "caveats": ["Spin–orbit coupling, which is left out, may narrow this gap. In our tests on 186 insulators with lead, pooled over methods from PBE and r²SCAN to hybrids and G₀W₀, it took 0.3 eV off the gap in the median, and up to 1.4.", "Its PAW files were made for PBE, and in tests two programs' LDA formation energies typically differed by 0.01 eV per atom, and by 0.02 in oxides."]}, "structure": {"cell": {"a": 26.401, "b": 6.853, "c": 7.527, "beta": 93.79}, "sites": [["Pb", "8f", 0.2035, 0.1166, 0.3089], ["Nb", "8f", 0.0715, 0.4921, 0.2418], ["Se", "8f", 0.0797, 0.0604, 0.5127], ["Se", "8f", 0.188, 0.3891, 0.9408], ["O", "4e", 0, 0.4943, 0.25], ["O", "8f", 0.0741, 0.2222, 0.6882], ["O", "8f", 0.0756, 0.2154, 0.3299], ["O", "8f", 0.0771, 0.4269, 0.0083], ["O", "8f", 0.1414, 0.0085, 0.5278], ["O", "8f", 0.1491, 0.4952, 0.2794], ["O", "8f", 0.2182, 0.2304, 0.8132], ["O", "8f", 0.2334, 0.4338, 0.4559]], "relaxed_in": "LDA", "starting_structure": "a measured one from the Crystallography Open Database", "before_relaxation": {"space_group": "C2/c", "cell": {"a": 26.493, "b": 7.001, "c": 7.686, "beta": 94.5}, "sites": [["Pb", "8f", 0.2024, 0.1119, 0.3125], ["Nb", "8f", 0.071, 0.4913, 0.2371], ["Se", "8f", 0.0787, 0.0733, 0.5139], ["Se", "8f", 0.1888, 0.391, 0.938], ["O", "4e", 0, 0.4969, 0.25], ["O", "8f", 0.074, 0.2281, 0.6875], ["O", "8f", 0.0751, 0.2215, 0.3364], ["O", "8f", 0.0747, 0.4265, 0.0152], ["O", "8f", 0.1396, 0.0171, 0.532], ["O", "8f", 0.1481, 0.4935, 0.2856], ["O", "8f", 0.2171, 0.2339, 0.8131], ["O", "8f", 0.2345, 0.4374, 0.4517]]}}, "values": {"volume_Å3_per_atom": 14.77, "density_g_per_cm3": 5.65, "formation_energy_eV_per_atom": -1.721, "band_gap_eV": 2.4, "least_direct_gap_eV": 2.41, "magnetic_order": "none"}, "measured": ["Measured at an unlisted temperature: a = 26.493 Å, b = 7.001 Å, c = 7.686 Å and β = 94.50° (Li et al., Inorganic Chemistry, 2010; COD 4315915). The relaxed volume is 4.4% smaller. In the measured cell, the relaxed fractional coordinates put every atom within 0.10 Å of its measured place."], "notes_on_the_results": {"notes": ["Relaxed Pb₂Nb₂O₃(SeO₃)₄: space group C2/c, 46 atoms in the primitive cell, 14.77 Å³ per atom, 5.65 g/cm³", "Neighbours: Pb has 8 O at 2.38 to 2.97 Å [1 more O at 3.46 Å]. Nb has 6 O at 1.83 to 2.08 Å [NbO₆ octahedron, uneven bonds, angles 82 to 100°]. Se1 and Se2 have 3 O at 1.66 to 1.74 Å [SeO₃ trigonal pyramid]. O1 has 2 Nb at 1.89 Å (179° apart). O2 and O3 have 1 Se at 1.74 Å and 1 Nb at 2.00 to 2.01 Å (Se–O–Nb 142 to 147°). O4 has 2 Nb at 1.83 and 2.08 Å (149° apart). O5 and O7 have 1 Se at 1.66 to 1.69 Å and 2 Pb at 2.41 to 2.73 Å. O6 has 1 Se at 1.73 Å, 1 Nb at 2.05 Å (Se–O–Nb 130°) and 1 Pb at 2.97 Å. O8 has 1 Se at 1.70 Å and 3 Pb (1 at 2.38, 1 at 2.54 and 1 at 2.96 Å). The shortest Nb–Nb distance is 3.76 Å.", "Formation energy: −1.721 eV per atom, from fcc Pb (space group Fm-3m), bcc Nb (space group Im-3m), trigonal Se (space group P3_121) and O₂ molecules.", "Magnetism: no moments survive from a start with parallel spins.", "Band gap (LDA): 2.40 eV, indirect, from a point near k = (0.33, 0.4, −0.2) to the zone-boundary point k = (0.5, 0.5, 0). At their nearest, the two edges' k-points lie 0.20 Å⁻¹ apart. The least direct gap is 2.41 eV, at a point near k = (0.17, 0.43, −0.03). Spin–orbit coupling, which is left out, may narrow this gap. In our tests on 186 insulators with lead, pooled over methods from PBE and r²SCAN to hybrids and G₀W₀, it took 0.3 eV off the gap in the median, and up to 1.4. Here k is in the reciprocal axes of the conventional cell."]}, "run_times": {"this_calculation": ["The learned potential PET-MAD, first guess at the structure, which DFT may not use (46 atoms): 17 s on 4 vCPUs (AMD EPYC).", "LDA single point, 2 runs (46 atoms): 18 s (15 k-points, spin-polarised) and 22 s (72 k-points) on 16 vCPUs (Intel Xeon).", "LDA relaxation (46 atoms, 15 k-points, 9 steps): 20 s on 16 vCPUs (Intel Xeon).", "LDA single point with band energies, 3 runs (46 atoms, 15 k-points): from 22 s (bands at 45 k-points) to 56 s (bands at 42 k-points) on 16 vCPUs, summing to 1.7 min.", "Together these used 44 vCPU-minutes."]}}